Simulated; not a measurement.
{"material": "amorphous Ta₀.₆La₀.₄O₂.₁ on GaN", "family": "amorphous insulators on GaN and silicon carbide", "design": {"channel": "GaN", "host": "Ta", "guest": "La", "share": 0.4, "nitrogen": 0}, "what": "one periodic stack of amorphous Ta₀.₆La₀.₄O₂.₁ and GaN(0001), with two interfaces", "formula": "Ga120La13Ta19H18N120O76", "method": "Quenched from the melt with the learned potential PET-MAD, and partly relaxed in r²SCAN with the channel's inner planes held. The barriers use this stack's line-up, HSE06 edges for the channel, and dielectric-dependent PBE0 edges for the vibrating glass. The channel is two mirrored halves, whose backs are capped with hydrogen and face each other across a gap.", "check_against_measurements": {"summary": "Barriers for holes were compared with 18 photoemission values from three groups, mostly of simple oxides on GaN. A change of insulator within one group's values was 0.63 eV off, against 1.03 eV for predicting no change, but among the metal oxides alone it was hardly better than predicting no change. Barriers for electrons failed the same check (1.6 eV off, no better than no change), and oxynitrides, the interface's own dipole and the other properties are unchecked.", "properties": {"barrier for holes": {"bar": "missed, with an error in a change of 0.63 eV, where 0.5 was allowed and predicting no change gives 1.03", "least_change_taken_as_resolved": "0.65 eV"}}, "failed": {"barrier for electrons": "an error in a change of 1.63 eV, against a bar of 0.50 and 1.60 for predicting no change"}}, "known_limit": "Against 12 measured cases on GaN and SiC, ten of this method's conduction edges were within about 0.8 eV, as often high as low. MgO's was about 3 eV too low, and that of an oxide of Al and Ti 1.5 eV too high. So a change in the barrier for electrons between insulators was no better than predicting none.", "caveats": ["By our own rule, a cell is partly crystallised if its cations' strongest Bragg peak is over half a perfect crystal's. Glassy ones have 0.15 to 0.4 of it, and some lie between.", "The hybrid's gaps of these glasses can miss those of real films by about 2 eV either way. Silica's is 9.9 eV against a measured 8.9 (Afanas'ev and Stesmans, 2000), and MgO's barriers on GaN are 2.3 eV for holes and 0.1 for electrons, against a measured 1.2 and 2.8 (Supardan and colleagues, 2019)."], "against_photoemission": "This very pair wasn't compared. In the check's Ta₂O₅ on GaN, the insulator's conduction edge over the channel's valence edge is 0.78 eV above one group's measured value, and the barrier for holes is 0.44 eV above one group's measured value. This design may miss by another amount.", "quench_ps": 13.8, "partly_crystallised": false, "strongest_bragg_peak_of_the_cations": 0.213, "barriers_ev": {"electrons": 1.475, "holes": 1.238}, "r2scan_gap_at_one_k_point_ev": 2.368, "largest_force_left_ev_angstrom": 0.093, "structure_from_learned_potential": {"lattice_angstrom": [[9.567, 5.524, 0.0], [-9.567, 5.524, 0.0], [0.0, 0.0, 45.663]], "sites_fractional": [["Ga", 0.0062, 0.5051, 0.6162], ["Ga", 0.1611, 0.8316, 0.6143], ["Ga", 0.0027, 0.003, 0.6133], ["Ga", 0.168, 0.3329, 0.6158], ["Ga", 0.3415, 0.6673, 0.6161], ["Ga", 0.3348, 0.1668, 0.614], ["Ga", 0.498, 0.4909, 0.6161], ["Ga", 0.6703, 0.8379, 0.6115], ["Ga", 0.5001, 0.0008, 0.6103], ["Ga", 0.6672, 0.332, 0.6141], ["Ga", 0.8304, 0.6688, 0.6156], ["Ga", 0.8391, 0.173, 0.6119], ["N", 0.1737, 0.6709, 0.6014], ["N", 0.3296, 0.9978, 0.6006], ["N", 0.1692, 0.1685, 0.6002], ["N", 0.335, 0.4979, 0.6016], ["N", 0.502, 0.8338, 0.599], ["N", 0.5009, 0.3306, 0.5996], ["N", 0.6626, 0.6644, 0.6014], ["N", 0.8383, 0.0042, 0.5993], ["N", 0.6692, 0.1685, 0.599], ["N", 0.8356, 0.5032, 0.6024], ["N", 0.9967, 0.8325, 0.6], ["N", 0.0057, 0.3391, 0.6004], ["Ga", 0.168, 0.6671, 0.5583], ["Ga", 0.332, 0.9997, 0.5573], ["Ga", 0.1672, 0.1675, 0.5576], ["Ga", 0.3336, 0.4996, 0.5585], ["Ga", 0.4994, 0.8322, 0.5568], ["Ga", 0.5, 0.3332, 0.5574], ["Ga", 0.6659, 0.6654, 0.558], ["Ga", 0.8345, 0.0008, 0.5568], ["Ga", 0.6674, 0.1676, 0.5567], ["Ga", 0.8341, 0.5007, 0.5585], ["Ga", 0.9994, 0.833, 0.5575], ["Ga", 0.0018, 0.335, 0.5577], ["N", 0.0, 0.5, 0.5436], ["N", 0.1667, 0.8333, 0.5436], ["N", 0.0, 0.0, 0.5436], ["N", 0.1667, 0.3333, 0.5436], ["N", 0.3333, 0.6667, 0.5436], ["N", 0.3333, 0.1667, 0.5436], ["N", 0.5, 0.5, 0.5436], ["N", 0.6667, 0.8333, 0.5436], ["N", 0.5, 0.0, 0.5436], ["N", 0.6667, 0.3333, 0.5436], ["N", 0.8333, 0.6667, 0.5436], ["N", 0.8333, 0.1667, 0.5436], ["Ga", 0.0, 0.5, 0.5007], ["Ga", 0.1667, 0.8333, 0.5007], ["Ga", 0.0, 0.0, 0.5007], ["Ga", 0.1667, 0.3333, 0.5007], ["Ga", 0.3333, 0.6667, 0.5007], ["Ga", 0.3333, 0.1667, 0.5007], ["Ga", 0.5, 0.5, 0.5007], ["Ga", 0.6667, 0.8333, 0.5007], ["Ga", 0.5, 0.0, 0.5007], ["Ga", 0.6667, 0.3333, 0.5007], ["Ga", 0.8333, 0.6667, 0.5007], ["Ga", 0.8333, 0.1667, 0.5007], ["N", 0.1667, 0.6667, 0.4867], ["N", 0.3333, 1.0, 0.4867], ["N", 0.1667, 0.1667, 0.4867], ["N", 0.3333, 0.5, 0.4867], ["N", 0.5, 0.8333, 0.4867], ["N", 0.5, 0.3333, 0.4867], ["N", 0.6667, 0.6667, 0.4867], ["N", 0.8333, 1.0, 0.4867], ["N", 0.6667, 0.1667, 0.4867], ["N", 0.8333, 0.5, 0.4867], ["N", 0.0, 0.8333, 0.4867], ["N", 1.0, 0.3333, 0.4867], ["Ga", 0.1667, 0.6667, 0.4438], ["Ga", 0.3333, 1.0, 0.4438], ["Ga", 0.1667, 0.1667, 0.4438], ["Ga", 0.3333, 0.5, 0.4438], ["Ga", 0.5, 0.8333, 0.4438], ["Ga", 0.5, 0.3333, 0.4438], ["Ga", 0.6667, 0.6667, 0.4438], ["Ga", 0.8333, 1.0, 0.4438], ["Ga", 0.6667, 0.1667, 0.4438], ["Ga", 0.8333, 0.5, 0.4438], ["Ga", 0.0, 0.8333, 0.4438], ["Ga", 1.0, 0.3333, 0.4438], ["N", 0.0, 0.5, 0.4298], ["N", 0.1667, 0.8333, 0.4298], ["N", 0.0, 0.0, 0.4298], ["N", 0.1667, 0.3333, 0.4298], ["N", 0.3333, 0.6667, 0.4298], ["N", 0.3333, 0.1667, 0.4298], ["N", 0.5, 0.5, 0.4298], ["N", 0.6667, 0.8333, 0.4298], ["N", 0.5, 0.0, 0.4298], ["N", 0.6667, 0.3333, 0.4298], ["N", 0.8333, 0.6667, 0.4298], ["N", 0.8333, 0.1667, 0.4298], ["Ga", 0.0, 0.5, 0.3869], ["Ga", 0.1667, 0.8333, 0.3869], ["Ga", 0.0, 0.0, 0.3869], ["Ga", 0.1667, 0.3333, 0.3869], ["Ga", 0.3333, 0.6667, 0.3869], ["Ga", 0.3333, 0.1667, 0.3869], ["Ga", 0.5, 0.5, 0.3869], ["Ga", 0.6667, 0.8333, 0.3869], ["Ga", 0.5, 0.0, 0.3869], ["Ga", 0.6667, 0.3333, 0.3869], ["Ga", 0.8333, 0.6667, 0.3869], ["Ga", 0.8333, 0.1667, 0.3869], ["N", 0.1667, 0.6667, 0.3729], ["N", 0.3333, 1.0, 0.3729], ["N", 0.1667, 0.1667, 0.3729], ["N", 0.3333, 0.5, 0.3729], ["N", 0.5, 0.8333, 0.3729], ["N", 0.5, 0.3333, 0.3729], ["N", 0.6667, 0.6667, 0.3729], ["N", 0.8333, 1.0, 0.3729], ["N", 0.6667, 0.1667, 0.3729], ["N", 0.8333, 0.5, 0.3729], ["N", 0.0, 0.8333, 0.3729], ["N", 1.0, 0.3333, 0.3729], ["H", 0.3333, 1.0, 0.3506], ["H", 0.1667, 0.1667, 0.3506], ["H", 0.3333, 0.5, 0.3506], ["H", 0.5, 0.8333, 0.3506], ["H", 0.6667, 0.6667, 0.3506], ["H", 0.6667, 0.1667, 0.3506], ["H", 0.8333, 0.5, 0.3506], ["H", 0.0, 0.8333, 0.3506], ["H", 1.0, 0.3333, 0.3506], ["Ga", 0.9926, 0.4969, 0.9992], ["Ga", 0.1681, 0.8288, 0.0004], ["Ga", 0.9985, 0.9979, 0.9991], ["Ga", 0.161, 0.3279, 0.9997], ["Ga", 0.3317, 0.663, 0.9998], ["Ga", 0.3312, 0.1622, 0.0021], ["Ga", 0.4977, 0.4965, 0.0011], ["Ga", 0.6652, 0.8294, 0.9994], ["Ga", 0.5011, 0.9995, 0.0027], ["Ga", 0.6668, 0.3368, 0.0003], ["Ga", 0.8348, 0.6677, 0.0003], ["Ga", 0.8324, 0.1635, 0.9985], ["N", 0.1636, 0.6604, 0.0137], ["N", 0.3321, 0.9964, 0.015], ["N", 0.1635, 0.1635, 0.0143], ["N", 0.3284, 0.4959, 0.0136], ["N", 0.498, 0.8297, 0.0143], ["N", 0.4982, 0.3302, 0.0148], ["N", 0.6656, 0.6626, 0.0141], ["N", 0.8319, 0.9976, 0.0134], ["N", 0.6692, 0.1687, 0.0132], ["N", 0.8317, 0.5006, 0.015], ["N", 0.0034, 0.8349, 0.0135], ["N", 0.9965, 0.3313, 0.0132], ["Ga", 0.1662, 0.6654, 0.0566], ["Ga", 0.3328, 0.9994, 0.0575], ["Ga", 0.1658, 0.1662, 0.057], ["Ga", 0.3324, 0.4994, 0.0567], ["Ga", 0.4999, 0.8322, 0.057], ["Ga", 0.5003, 0.3333, 0.0572], ["Ga", 0.6668, 0.6662, 0.0568], ["Ga", 0.8333, 0.9998, 0.0564], ["Ga", 0.6681, 0.1677, 0.0567], ["Ga", 0.8335, 0.5003, 0.0571], ["Ga", 0.0006, 0.8338, 0.0566], ["Ga", 0.9995, 0.3332, 0.0563], ["N", 0.0, 0.5, 0.0709], ["N", 0.1667, 0.8333, 0.0709], ["N", 0.0, 0.0, 0.0709], ["N", 0.1667, 0.3333, 0.0709], ["N", 0.3333, 0.6667, 0.0709], ["N", 0.3333, 0.1667, 0.0709], ["N", 0.5, 0.5, 0.0709], ["N", 0.6667, 0.8333, 0.0709], ["N", 0.5, 0.0, 0.0709], ["N", 0.6667, 0.3333, 0.0709], ["N", 0.8333, 0.6667, 0.0709], ["N", 0.8333, 0.1667, 0.0709], ["Ga", 0.0, 0.5, 0.1138], ["Ga", 0.1667, 0.8333, 0.1138], ["Ga", 0.0, 0.0, 0.1138], ["Ga", 0.1667, 0.3333, 0.1138], ["Ga", 0.3333, 0.6667, 0.1138], ["Ga", 0.3333, 0.1667, 0.1138], ["Ga", 0.5, 0.5, 0.1138], ["Ga", 0.6667, 0.8333, 0.1138], ["Ga", 0.5, 0.0, 0.1138], ["Ga", 0.6667, 0.3333, 0.1138], ["Ga", 0.8333, 0.6667, 0.1138], ["Ga", 0.8333, 0.1667, 0.1138], ["N", 0.1667, 0.6667, 0.1278], ["N", 0.3333, 1.0, 0.1278], ["N", 0.1667, 0.1667, 0.1278], ["N", 0.3333, 0.5, 0.1278], ["N", 0.5, 0.8333, 0.1278], ["N", 0.5, 0.3333, 0.1278], ["N", 0.6667, 0.6667, 0.1278], ["N", 0.8333, 1.0, 0.1278], ["N", 0.6667, 0.1667, 0.1278], ["N", 0.8333, 0.5, 0.1278], ["N", 0.0, 0.8333, 0.1278], ["N", 1.0, 0.3333, 0.1278], ["Ga", 0.1667, 0.6667, 0.1706], ["Ga", 0.3333, 1.0, 0.1706], ["Ga", 0.1667, 0.1667, 0.1706], ["Ga", 0.3333, 0.5, 0.1706], ["Ga", 0.5, 0.8333, 0.1706], ["Ga", 0.5, 0.3333, 0.1706], ["Ga", 0.6667, 0.6667, 0.1706], ["Ga", 0.8333, 1.0, 0.1706], ["Ga", 0.6667, 0.1667, 0.1706], ["Ga", 0.8333, 0.5, 0.1706], ["Ga", 0.0, 0.8333, 0.1706], ["Ga", 1.0, 0.3333, 0.1706], ["N", 0.0, 0.5, 0.1846], ["N", 0.1667, 0.8333, 0.1846], ["N", 0.0, 0.0, 0.1846], ["N", 0.1667, 0.3333, 0.1846], ["N", 0.3333, 0.6667, 0.1846], ["N", 0.3333, 0.1667, 0.1846], ["N", 0.5, 0.5, 0.1846], ["N", 0.6667, 0.8333, 0.1846], ["N", 0.5, 0.0, 0.1846], ["N", 0.6667, 0.3333, 0.1846], ["N", 0.8333, 0.6667, 0.1846], ["N", 0.8333, 0.1667, 0.1846], ["Ga", 0.0, 0.5, 0.2275], ["Ga", 0.1667, 0.8333, 0.2275], ["Ga", 0.0, 0.0, 0.2275], ["Ga", 0.1667, 0.3333, 0.2275], ["Ga", 0.3333, 0.6667, 0.2275], ["Ga", 0.3333, 0.1667, 0.2275], ["Ga", 0.5, 0.5, 0.2275], ["Ga", 0.6667, 0.8333, 0.2275], ["Ga", 0.5, 0.0, 0.2275], ["Ga", 0.6667, 0.3333, 0.2275], ["Ga", 0.8333, 0.6667, 0.2275], ["Ga", 0.8333, 0.1667, 0.2275], ["N", 0.1667, 0.6667, 0.2415], ["N", 0.3333, 1.0, 0.2415], ["N", 0.1667, 0.1667, 0.2415], ["N", 0.3333, 0.5, 0.2415], ["N", 0.5, 0.8333, 0.2415], ["N", 0.5, 0.3333, 0.2415], ["N", 0.6667, 0.6667, 0.2415], ["N", 0.8333, 1.0, 0.2415], ["N", 0.6667, 0.1667, 0.2415], ["N", 0.8333, 0.5, 0.2415], ["N", 0.0, 0.8333, 0.2415], ["N", 1.0, 0.3333, 0.2415], ["H", 0.3333, 1.0, 0.2639], ["H", 0.1667, 0.1667, 0.2639], ["H", 0.3333, 0.5, 0.2639], ["H", 0.5, 0.8333, 0.2639], ["H", 0.6667, 0.6667, 0.2639], ["H", 0.6667, 0.1667, 0.2639], ["H", 0.8333, 0.5, 0.2639], ["H", 0.0, 0.8333, 0.2639], ["H", 1.0, 0.3333, 0.2639], ["O", 0.5144, 0.1316, 0.7037], ["Ta", 0.4481, 0.3698, 0.8242], ["La", 0.1129, 0.5163, 0.9218], ["O", 0.8638, 0.6772, 0.9604], ["O", 0.4592, 0.7916, 0.8485], ["O", 0.6919, 0.8758, 0.6523], ["O", 0.0335, 0.1741, 0.7042], ["O", 0.0617, 0.9697, 0.8236], ["Ta", 0.4009, 0.8841, 0.8747], ["Ta", 0.369, 0.8458, 0.9388], ["O", 0.0019, 0.3811, 0.8132], ["O", 0.0016, 0.0044, 0.9576], ["O", 0.0274, 0.0076, 0.654], ["O", 0.8124, 0.429, 0.8395], ["Ta", 0.206, 0.334, 0.88], ["Ta", 0.9824, 0.1434, 0.9338], ["O", 0.2419, 0.6056, 0.7125], ["Ta", 0.6708, 0.0195, 0.6694], ["O", 0.2314, 0.5059, 0.7679], ["O", 0.3803, 0.68, 0.6556], ["O", 0.7577, 0.125, 0.707], ["La", 0.0526, 0.1993, 0.7993], ["O", 0.3853, 0.4035, 0.8612], ["O", 0.143, 0.9992, 0.7017], ["La", 0.2778, 0.5778, 0.8192], ["O", 0.1004, 0.1753, 0.8557], ["O", 0.4988, 0.9998, 0.9619], ["O", 0.4756, 0.2917, 0.7857], ["O", 0.9496, 0.2338, 0.7548], ["O", 0.9628, 0.4893, 0.9592], ["La", 0.6502, 0.8811, 0.8121], ["O", 0.9512, 0.6903, 0.8242], ["Ta", 0.9863, 0.8394, 0.6786], ["O", 0.6545, 0.805, 0.9605], ["O", 0.6956, 0.9764, 0.7532], ["O", 0.3332, 0.6725, 0.9579], ["O", 0.9746, 0.6331, 0.9096], ["La", 0.796, 0.2294, 0.8597], ["O", 0.5097, 0.4653, 0.6561], ["O", 0.2521, 0.8715, 0.8501], ["O", 0.8505, 0.1548, 0.9574], ["O", 0.1714, 0.1772, 0.9128], ["Ta", 0.5022, 0.1366, 0.8017], ["La", 0.8025, 0.6172, 0.865], ["O", 0.7763, 0.3639, 0.9048], ["Ta", 0.5151, 0.2939, 0.6827], ["O", 0.6331, 0.0922, 0.8168], ["La", 0.0819, 0.8825, 0.9246], ["Ta", 0.135, 0.8513, 0.8151], ["O", 0.0893, 0.8462, 0.7727], ["O", 0.1438, 0.2986, 0.9587], ["O", 0.2665, 0.7276, 0.9012], ["O", 0.4947, 0.607, 0.7337], ["Ta", 0.9385, 0.9734, 0.8606], ["O", 0.1623, 0.3077, 0.6565], ["Ta", 0.1843, 0.1691, 0.6816], ["La", 0.0452, 0.3941, 0.6903], ["O", 0.8287, 0.7096, 0.656], ["Ta", 0.882, 0.077, 0.7334], ["O", 0.9955, 0.8531, 0.877], ["La", 0.3022, 0.7978, 0.6841], ["La", 0.631, 0.4848, 0.7571], ["O", 0.8938, 0.0119, 0.8997], ["Ta", 0.3368, 0.3102, 0.9383], ["O", 0.3443, 0.2865, 0.703], ["O", 0.9878, 0.7326, 0.7127], ["O", 0.9774, 0.0124, 0.7594], ["O", 0.3317, 0.9806, 0.799], ["O", 0.1266, 0.8215, 0.6554], ["O", 0.198, 0.8231, 0.96], ["O", 0.7058, 0.5793, 0.9119], ["O", 0.5099, 0.9976, 0.6511], ["O", 0.4579, 0.3103, 0.9115], ["O", 0.4636, 0.4739, 0.961], ["Ta", 0.9602, 0.8345, 0.7448], ["O", 0.5801, 0.1484, 0.7624], ["O", 0.6399, 0.3058, 0.6539], ["O", 0.0116, 0.2836, 0.9037], ["O", 0.5557, 0.8818, 0.6991], ["O", 0.3948, 0.8615, 0.7391], ["O", 0.5146, 0.8681, 0.912], ["O", 0.7957, 0.7192, 0.7619], ["O", 0.3374, 0.9726, 0.9122], ["Ta", 0.9402, 0.5122, 0.8074], ["O", 0.5979, 0.5412, 0.8167], ["O", 0.5616, 0.0678, 0.8754], ["O", 0.166, 0.4651, 0.8649], ["O", 0.6742, 0.3655, 0.9601], ["O", 0.0352, 0.5141, 0.6555], ["O", 0.3351, 0.1704, 0.655], ["O", 0.3307, 0.1647, 0.9616], ["O", 0.6268, 0.4453, 0.7069], ["O", 0.8661, 0.8829, 0.7088], ["O", 0.8602, 0.0699, 0.8331], ["La", 0.5624, 0.1828, 0.9234], ["O", 0.2862, 0.3576, 0.8074], ["Ta", 0.3635, 0.6532, 0.7479], ["Ta", 0.8156, 0.5197, 0.9347], ["Ta", 0.5662, 0.0265, 0.7325], ["O", 0.4929, 0.2301, 0.8374], ["O", 0.832, 0.1741, 0.6525], ["O", 0.452, 0.7381, 0.7853], ["O", 0.3074, 0.4535, 0.9141], ["La", 0.5556, 0.6715, 0.9252], ["La", 0.579, 0.6603, 0.6838], ["O", 0.7665, 0.8137, 0.8499], ["O", 0.1385, 0.6666, 0.804], ["O", 0.8299, 0.4737, 0.7752]]}, "structure_after_r2scan": {"lattice_angstrom": [[9.567, 5.524, 0.0], [-9.567, 5.524, 0.0], [0.0, 0.0, 45.663]], "sites_fractional": [["Ga", 0.0059, 0.5044, 0.6164], ["Ga", 0.1609, 0.8313, 0.6146], ["Ga", 0.0033, 0.003, 0.6135], ["Ga", 0.1683, 0.333, 0.6161], ["Ga", 0.341, 0.6671, 0.6163], ["Ga", 0.335, 0.1669, 0.6142], ["Ga", 0.4981, 0.4911, 0.6161], ["Ga", 0.6701, 0.8374, 0.6117], ["Ga", 0.5, 0.0004, 0.6105], ["Ga", 0.667, 0.3316, 0.6142], ["Ga", 0.8303, 0.6685, 0.6158], ["Ga", 0.8386, 0.1722, 0.6122], ["N", 0.1731, 0.6706, 0.6015], ["N", 0.3297, 0.9978, 0.6007], ["N", 0.1696, 0.1687, 0.6003], ["N", 0.3349, 0.4979, 0.6016], ["N", 0.5022, 0.8337, 0.599], ["N", 0.501, 0.3305, 0.5996], ["N", 0.6631, 0.6646, 0.6013], ["N", 0.8386, 0.0039, 0.5994], ["N", 0.6691, 0.1682, 0.599], ["N", 0.8355, 0.5029, 0.6024], ["N", 0.9969, 0.8325, 0.6001], ["N", 0.0055, 0.3383, 0.6005], ["Ga", 0.1681, 0.6672, 0.5585], ["Ga", 0.3319, 0.9997, 0.5575], ["Ga", 0.1673, 0.1677, 0.5577], ["Ga", 0.3335, 0.4996, 0.5586], ["Ga", 0.4994, 0.8323, 0.5569], ["Ga", 0.5, 0.3332, 0.5575], ["Ga", 0.6658, 0.6654, 0.558], ["Ga", 0.8345, 0.0008, 0.557], ["Ga", 0.6674, 0.1676, 0.5568], ["Ga", 0.8342, 0.5007, 0.5586], ["Ga", 0.9993, 0.833, 0.5576], ["Ga", 0.0019, 0.3349, 0.5579], ["N", 0.0, 0.5, 0.5436], ["N", 0.1667, 0.8333, 0.5436], ["N", 0.0, 0.0, 0.5436], ["N", 0.1667, 0.3333, 0.5436], ["N", 0.3333, 0.6667, 0.5436], ["N", 0.3333, 0.1667, 0.5436], ["N", 0.5, 0.5, 0.5436], ["N", 0.6667, 0.8333, 0.5436], ["N", 0.5, 0.0, 0.5436], ["N", 0.6667, 0.3333, 0.5436], ["N", 0.8333, 0.6667, 0.5436], ["N", 0.8333, 0.1667, 0.5436], ["Ga", 0.0, 0.5, 0.5007], ["Ga", 0.1667, 0.8333, 0.5007], ["Ga", 0.0, 0.0, 0.5007], ["Ga", 0.1667, 0.3333, 0.5007], ["Ga", 0.3333, 0.6667, 0.5007], ["Ga", 0.3333, 0.1667, 0.5007], ["Ga", 0.5, 0.5, 0.5007], ["Ga", 0.6667, 0.8333, 0.5007], ["Ga", 0.5, 0.0, 0.5007], ["Ga", 0.6667, 0.3333, 0.5007], ["Ga", 0.8333, 0.6667, 0.5007], ["Ga", 0.8333, 0.1667, 0.5007], ["N", 0.1667, 0.6667, 0.4867], ["N", 0.3333, 1.0, 0.4867], ["N", 0.1667, 0.1667, 0.4867], ["N", 0.3333, 0.5, 0.4867], ["N", 0.5, 0.8333, 0.4867], ["N", 0.5, 0.3333, 0.4867], ["N", 0.6667, 0.6667, 0.4867], ["N", 0.8333, 1.0, 0.4867], ["N", 0.6667, 0.1667, 0.4867], ["N", 0.8333, 0.5, 0.4867], ["N", 0.0, 0.8333, 0.4867], ["N", 1.0, 0.3333, 0.4867], ["Ga", 0.1667, 0.6667, 0.4438], ["Ga", 0.3333, 1.0, 0.4438], ["Ga", 0.1667, 0.1667, 0.4438], ["Ga", 0.3333, 0.5, 0.4438], ["Ga", 0.5, 0.8333, 0.4438], ["Ga", 0.5, 0.3333, 0.4438], ["Ga", 0.6667, 0.6667, 0.4438], ["Ga", 0.8333, 1.0, 0.4438], ["Ga", 0.6667, 0.1667, 0.4438], ["Ga", 0.8333, 0.5, 0.4438], ["Ga", 0.0, 0.8333, 0.4438], ["Ga", 1.0, 0.3333, 0.4438], ["N", 0.0, 0.5, 0.4298], ["N", 0.1667, 0.8333, 0.4298], ["N", 0.0, 0.0, 0.4298], ["N", 0.1667, 0.3333, 0.4298], ["N", 0.3333, 0.6667, 0.4298], ["N", 0.3333, 0.1667, 0.4298], ["N", 0.5, 0.5, 0.4298], ["N", 0.6667, 0.8333, 0.4298], ["N", 0.5, 0.0, 0.4298], ["N", 0.6667, 0.3333, 0.4298], ["N", 0.8333, 0.6667, 0.4298], ["N", 0.8333, 0.1667, 0.4298], ["Ga", 0.0, 0.5, 0.3869], ["Ga", 0.1667, 0.8333, 0.3869], ["Ga", 0.0, 0.0, 0.3869], ["Ga", 0.1667, 0.3333, 0.3869], ["Ga", 0.3333, 0.6667, 0.3869], ["Ga", 0.3333, 0.1667, 0.3869], ["Ga", 0.5, 0.5, 0.3869], ["Ga", 0.6667, 0.8333, 0.3869], ["Ga", 0.5, 0.0, 0.3869], ["Ga", 0.6667, 0.3333, 0.3869], ["Ga", 0.8333, 0.6667, 0.3869], ["Ga", 0.8333, 0.1667, 0.3869], ["N", 0.1667, 0.6667, 0.3729], ["N", 0.3333, 1.0, 0.3729], ["N", 0.1667, 0.1667, 0.3729], ["N", 0.3333, 0.5, 0.3729], ["N", 0.5, 0.8333, 0.3729], ["N", 0.5, 0.3333, 0.3729], ["N", 0.6667, 0.6667, 0.3729], ["N", 0.8333, 1.0, 0.3729], ["N", 0.6667, 0.1667, 0.3729], ["N", 0.8333, 0.5, 0.3729], ["N", 0.0, 0.8333, 0.3729], ["N", 1.0, 0.3333, 0.3729], ["H", 0.3333, 1.0, 0.3506], ["H", 0.1667, 0.1667, 0.3506], ["H", 0.3333, 0.5, 0.3506], ["H", 0.5, 0.8333, 0.3506], ["H", 0.6667, 0.6667, 0.3506], ["H", 0.6667, 0.1667, 0.3506], ["H", 0.8333, 0.5, 0.3506], ["H", 0.0, 0.8333, 0.3506], ["H", 1.0, 0.3333, 0.3506], ["Ga", 0.9922, 0.4978, 0.9989], ["Ga", 0.1676, 0.8301, 0.0004], ["Ga", 0.9989, 0.9992, 0.9993], ["Ga", 0.1611, 0.3292, 0.9998], ["Ga", 0.3315, 0.6645, 0.9999], ["Ga", 0.332, 0.1641, 0.0021], ["Ga", 0.498, 0.4982, 0.001], ["Ga", 0.6654, 0.8305, 0.9992], ["Ga", 0.5008, 0.0006, 0.0025], ["Ga", 0.6669, 0.3384, 0.0001], ["Ga", 0.8351, 0.6688, 1.0], ["Ga", 0.8326, 0.1642, 0.9986], ["N", 0.1632, 0.6615, 0.0137], ["N", 0.3321, 0.9978, 0.0149], ["N", 0.1643, 0.165, 0.0143], ["N", 0.3286, 0.4974, 0.0137], ["N", 0.4981, 0.8311, 0.0143], ["N", 0.4988, 0.3321, 0.0148], ["N", 0.6661, 0.6639, 0.0141], ["N", 0.8323, 0.9986, 0.0135], ["N", 0.6692, 0.1699, 0.0131], ["N", 0.8318, 0.5017, 0.0149], ["N", 0.0031, 0.8357, 0.0136], ["N", 0.9965, 0.3324, 0.0132], ["Ga", 0.166, 0.6655, 0.0565], ["Ga", 0.3328, 0.9995, 0.0573], ["Ga", 0.1658, 0.1664, 0.0568], ["Ga", 0.3323, 0.4996, 0.0566], ["Ga", 0.4999, 0.8324, 0.0568], ["Ga", 0.5004, 0.3336, 0.0571], ["Ga", 0.667, 0.6664, 0.0566], ["Ga", 0.8332, 0.9999, 0.0563], ["Ga", 0.6681, 0.168, 0.0565], ["Ga", 0.8334, 0.5006, 0.0569], ["Ga", 0.0005, 0.834, 0.0565], ["Ga", 0.9994, 0.3334, 0.0562], ["N", 0.0, 0.5, 0.0709], ["N", 0.1667, 0.8333, 0.0709], ["N", 0.0, 0.0, 0.0709], ["N", 0.1667, 0.3333, 0.0709], ["N", 0.3333, 0.6667, 0.0709], ["N", 0.3333, 0.1667, 0.0709], ["N", 0.5, 0.5, 0.0709], ["N", 0.6667, 0.8333, 0.0709], ["N", 0.5, 0.0, 0.0709], ["N", 0.6667, 0.3333, 0.0709], ["N", 0.8333, 0.6667, 0.0709], ["N", 0.8333, 0.1667, 0.0709], ["Ga", 0.0, 0.5, 0.1138], ["Ga", 0.1667, 0.8333, 0.1138], ["Ga", 0.0, 0.0, 0.1138], ["Ga", 0.1667, 0.3333, 0.1138], ["Ga", 0.3333, 0.6667, 0.1138], ["Ga", 0.3333, 0.1667, 0.1138], ["Ga", 0.5, 0.5, 0.1138], ["Ga", 0.6667, 0.8333, 0.1138], ["Ga", 0.5, 0.0, 0.1138], ["Ga", 0.6667, 0.3333, 0.1138], ["Ga", 0.8333, 0.6667, 0.1138], ["Ga", 0.8333, 0.1667, 0.1138], ["N", 0.1667, 0.6667, 0.1278], ["N", 0.3333, 1.0, 0.1278], ["N", 0.1667, 0.1667, 0.1278], ["N", 0.3333, 0.5, 0.1278], ["N", 0.5, 0.8333, 0.1278], ["N", 0.5, 0.3333, 0.1278], ["N", 0.6667, 0.6667, 0.1278], ["N", 0.8333, 1.0, 0.1278], ["N", 0.6667, 0.1667, 0.1278], ["N", 0.8333, 0.5, 0.1278], ["N", 0.0, 0.8333, 0.1278], ["N", 1.0, 0.3333, 0.1278], ["Ga", 0.1667, 0.6667, 0.1706], ["Ga", 0.3333, 1.0, 0.1706], ["Ga", 0.1667, 0.1667, 0.1706], ["Ga", 0.3333, 0.5, 0.1706], ["Ga", 0.5, 0.8333, 0.1706], ["Ga", 0.5, 0.3333, 0.1706], ["Ga", 0.6667, 0.6667, 0.1706], ["Ga", 0.8333, 1.0, 0.1706], ["Ga", 0.6667, 0.1667, 0.1706], ["Ga", 0.8333, 0.5, 0.1706], ["Ga", 0.0, 0.8333, 0.1706], ["Ga", 1.0, 0.3333, 0.1706], ["N", 0.0, 0.5, 0.1846], ["N", 0.1667, 0.8333, 0.1846], ["N", 0.0, 0.0, 0.1846], ["N", 0.1667, 0.3333, 0.1846], ["N", 0.3333, 0.6667, 0.1846], ["N", 0.3333, 0.1667, 0.1846], ["N", 0.5, 0.5, 0.1846], ["N", 0.6667, 0.8333, 0.1846], ["N", 0.5, 0.0, 0.1846], ["N", 0.6667, 0.3333, 0.1846], ["N", 0.8333, 0.6667, 0.1846], ["N", 0.8333, 0.1667, 0.1846], ["Ga", 0.0, 0.5, 0.2275], ["Ga", 0.1667, 0.8333, 0.2275], ["Ga", 0.0, 0.0, 0.2275], ["Ga", 0.1667, 0.3333, 0.2275], ["Ga", 0.3333, 0.6667, 0.2275], ["Ga", 0.3333, 0.1667, 0.2275], ["Ga", 0.5, 0.5, 0.2275], ["Ga", 0.6667, 0.8333, 0.2275], ["Ga", 0.5, 0.0, 0.2275], ["Ga", 0.6667, 0.3333, 0.2275], ["Ga", 0.8333, 0.6667, 0.2275], ["Ga", 0.8333, 0.1667, 0.2275], ["N", 0.1667, 0.6667, 0.2415], ["N", 0.3333, 1.0, 0.2415], ["N", 0.1667, 0.1667, 0.2415], ["N", 0.3333, 0.5, 0.2415], ["N", 0.5, 0.8333, 0.2415], ["N", 0.5, 0.3333, 0.2415], ["N", 0.6667, 0.6667, 0.2415], ["N", 0.8333, 1.0, 0.2415], ["N", 0.6667, 0.1667, 0.2415], ["N", 0.8333, 0.5, 0.2415], ["N", 0.0, 0.8333, 0.2415], ["N", 1.0, 0.3333, 0.2415], ["H", 0.3333, 1.0, 0.2639], ["H", 0.1667, 0.1667, 0.2639], ["H", 0.3333, 0.5, 0.2639], ["H", 0.5, 0.8333, 0.2639], ["H", 0.6667, 0.6667, 0.2639], ["H", 0.6667, 0.1667, 0.2639], ["H", 0.8333, 0.5, 0.2639], ["H", 0.0, 0.8333, 0.2639], ["H", 1.0, 0.3333, 0.2639], ["O", 0.514, 0.1319, 0.7037], ["Ta", 0.4465, 0.3717, 0.8246], ["La", 0.1105, 0.5164, 0.9213], ["O", 0.8635, 0.6784, 0.9602], ["O", 0.4572, 0.7919, 0.8489], ["O", 0.6894, 0.8732, 0.6523], ["O", 0.0354, 0.1771, 0.7044], ["O", 0.0587, 0.9689, 0.8237], ["Ta", 0.3995, 0.8858, 0.875], ["Ta", 0.3647, 0.847, 0.939], ["O", 1.0, 0.3831, 0.8137], ["O", 0.0037, 0.0063, 0.958], ["O", 0.028, 0.0097, 0.6541], ["O", 0.8068, 0.4297, 0.8386], ["Ta", 0.2045, 0.3353, 0.88], ["Ta", 0.9824, 0.1438, 0.934], ["O", 0.2411, 0.6054, 0.7127], ["Ta", 0.6693, 0.0173, 0.6695], ["O", 0.2284, 0.5061, 0.7683], ["O", 0.3785, 0.6804, 0.6556], ["O", 0.7553, 0.1217, 0.7071], ["La", 0.0515, 0.2037, 0.7991], ["O", 0.3839, 0.4095, 0.8613], ["O", 0.1422, 0.0008, 0.7019], ["La", 0.2764, 0.5792, 0.8198], ["O", 0.1001, 0.1759, 0.856], ["O", 0.4955, 0.0011, 0.9619], ["O", 0.4771, 0.2962, 0.7862], ["O", 0.95, 0.236, 0.7542], ["O", 0.9604, 0.4896, 0.9591], ["La", 0.6482, 0.8844, 0.8128], ["O", 0.9479, 0.6897, 0.8237], ["Ta", 0.9847, 0.8404, 0.6786], ["O", 0.6552, 0.8081, 0.9605], ["O", 0.6954, 0.9794, 0.7538], ["O", 0.3303, 0.6745, 0.9582], ["O", 0.973, 0.6321, 0.9095], ["La", 0.7948, 0.2339, 0.8593], ["O", 0.508, 0.467, 0.6559], ["O", 0.2512, 0.8736, 0.8501], ["O", 0.8505, 0.1538, 0.9578], ["O", 0.1722, 0.1823, 0.913], ["Ta", 0.4984, 0.1377, 0.8019], ["La", 0.7937, 0.6174, 0.8637], ["O", 0.7707, 0.3638, 0.9046], ["Ta", 0.5141, 0.2915, 0.6829], ["O", 0.6302, 0.0956, 0.8175], ["La", 0.0722, 0.8784, 0.9242], ["Ta", 0.1342, 0.8515, 0.8152], ["O", 0.0876, 0.8459, 0.7729], ["O", 0.1438, 0.3003, 0.959], ["O", 0.2665, 0.7283, 0.9013], ["O", 0.4921, 0.6039, 0.734], ["Ta", 0.9388, 0.9744, 0.8602], ["O", 0.1634, 0.3101, 0.6567], ["Ta", 0.1839, 0.1706, 0.6818], ["La", 0.0439, 0.3956, 0.6911], ["O", 0.8286, 0.7088, 0.656], ["Ta", 0.8815, 0.0772, 0.7334], ["O", 0.9917, 0.85, 0.8762], ["La", 0.3015, 0.7988, 0.6846], ["La", 0.6315, 0.4833, 0.7569], ["O", 0.8989, 0.0108, 0.9002], ["Ta", 0.3366, 0.3156, 0.9385], ["O", 0.345, 0.2859, 0.7032], ["O", 0.9878, 0.7351, 0.7125], ["O", 0.9734, 0.0114, 0.76], ["O", 0.3282, 0.9817, 0.7987], ["O", 0.1278, 0.8235, 0.6556], ["O", 0.1946, 0.8259, 0.9601], ["O", 0.7077, 0.587, 0.9118], ["O", 0.509, 0.9966, 0.6512], ["O", 0.4575, 0.3175, 0.9114], ["O", 0.4634, 0.4795, 0.9612], ["Ta", 0.9599, 0.8355, 0.745], ["O", 0.5744, 0.1468, 0.7624], ["O", 0.6388, 0.3064, 0.6537], ["O", 0.0094, 0.2832, 0.904], ["O", 0.554, 0.881, 0.6994], ["O", 0.3946, 0.8599, 0.7397], ["O", 0.513, 0.8718, 0.9125], ["O", 0.7943, 0.7181, 0.7615], ["O", 0.3317, 0.9714, 0.9121], ["Ta", 0.9379, 0.5137, 0.807], ["O", 0.6005, 0.5424, 0.8184], ["O", 0.5603, 0.069, 0.8759], ["O", 0.161, 0.4645, 0.8653], ["O", 0.673, 0.3671, 0.9599], ["O", 0.0324, 0.5129, 0.6557], ["O", 0.3353, 0.1714, 0.6551], ["O", 0.3366, 0.173, 0.9618], ["O", 0.6266, 0.4443, 0.7067], ["O", 0.8666, 0.8865, 0.7085], ["O", 0.8608, 0.073, 0.8331], ["La", 0.5549, 0.1836, 0.9231], ["O", 0.2852, 0.3602, 0.8075], ["Ta", 0.3623, 0.6522, 0.7483], ["Ta", 0.8132, 0.5201, 0.9341], ["Ta", 0.5656, 0.0256, 0.733], ["O", 0.4818, 0.2262, 0.8378], ["O", 0.8304, 0.1721, 0.6527], ["O", 0.4526, 0.7358, 0.7855], ["O", 0.3061, 0.4575, 0.9142], ["La", 0.5534, 0.6761, 0.9249], ["La", 0.5745, 0.657, 0.6842], ["O", 0.7624, 0.8167, 0.8503], ["O", 0.1371, 0.6674, 0.8045], ["O", 0.8325, 0.475, 0.774]]}, "definitions": "The barrier for holes is the channel's valence edge less the insulator's, and that for electrons is the insulator's conduction edge less the channel's. By our own rule, the glass's valence edge passes over one filled level for every 20 anions, which in oxides usually puts it 0.2 to 0.7 eV under the highest, and with nitrogen can put it further. Its conduction edge passes over up to as many empty levels that are spread over fewer than ten atoms.", "run_times": ["r²SCAN and HSE06 on the channel's crystal (4 atoms): 11 s on 16 vCPUs (Intel Xeon).", "melt, quench and vibrations of the glass with PET-MAD, 6 runs (93 atoms): 1,301 to 1,402 s each on 4 vCPUs (AMD EPYC).", "r²SCAN relaxation of the glass in the DFT code, 6 runs (93 atoms): 274 to 782 s each on 16 vCPUs (AMD EPYC, Intel Xeon).", "levels of the glass in the DFT code, once with HSE06 and twice with dielectric-dependent PBE0, 6 runs (93 atoms): 253 to 1,895 s each on 16 vCPUs (AMD EPYC, Intel Xeon).", "melt and quench of the insulator on the channel with PET-MAD, 10 runs (276 atoms): 1,216 to 1,823 s each on 16 vCPUs (AMD EPYC).", "r²SCAN relaxation of the stack in the DFT code, 10 runs (366 atoms): 496 to 936 s each on 16 vCPUs (Intel Xeon)."]}